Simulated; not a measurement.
{"formula": "AgCu(NH3)4(SCN)3", "space_group": "C2/m", "property": "magnetic ground state among collinear orders", "method": {"name": "r²SCAN+rVV10", "program": "dft", "known_error": "On insulators without a U in our tests, it told rightly whether a magnet has a net moment or is an antiferromagnet in 124 of 135, missed measured ordered moments by 0.4 μB on average, and gave an order to 9 of 22 that really have none. Its competing phases and elements may have used any of our builds. Put on one zero, their energies agreed within 0.13 meV per atom in nine of ten, but about one magnetic run in fifty ended in another state."}, "notes": ["The moments are spins alone, and a site's is that within a sphere whose radius is about 0.4 of its atom's shortest bond.", "A label such as N2 counts that element's sites, in the structure's order.", "Without a U, the gap in r²SCAN+rVV10 of a compound with moments on an open d shell can be several times too narrow."], "caution": "Some of these results are doubtful; see the notes after them.", "structure": {"cell": {"a": 11.422, "b": 20.814, "c": 5.38, "beta": 108.13}, "sites": [["Ag", "4g", 0, 0.0713, 0], ["Cu", "4g", 0, 0.3347, 0], ["C", "4i", 0.2736, 0, 0.2243], ["C", "8j", 0.237, 0.1572, 0.0304], ["N", "4i", 0.3589, 0, 0.1464], ["N", "8j", 0.0773, 0.405, 0.2577], ["N", "8j", 0.084, 0.266, 0.2582], ["N", "8j", 0.1782, 0.3282, 0.7891], ["H", "8j", 0.0098, 0.4373, 0.2574], ["H", "8j", 0.0267, 0.2279, 0.251], ["H", "8j", 0.1124, 0.2824, 0.4467], ["H", "8j", 0.1177, 0.3891, 0.4441], ["H", "8j", 0.1421, 0.4296, 0.2019], ["H", "8j", 0.16, 0.2484, 0.2207], ["S", "4i", 0.1591, 0, 0.3484], ["S", "8j", 0.124, 0.1379, 0.7693]], "relaxed_in": "r²SCAN+rVV10", "starting_structure": "a measured one from the Crystallography Open Database"}, "values": {"magnetic_order": "antiferromagnetic", "kind_of_order_is_decided_in_this_method": false, "net_moment_μB_per_formula_unit": 0.0, "site_moments_μB": {"Cu": [0.65, -0.65], "N2": [0.03, -0.03], "N3": [0.03, -0.03]}, "list_of_orders": [{"order": "spins opposed in all of the Cu–Cu pairs at 5.38 Å, none at 6.71 Å and all at 6.88 Å", "energy_meV_per_magnetic_atom": -0.6}, {"order": "spins opposed in none of the Cu–Cu pairs at 5.38 Å, none at 6.71 Å and all at 6.88 Å", "energy_meV_per_magnetic_atom": -0.6}, {"order": "spins opposed in none of the Cu–Cu pairs at 5.38 Å, half at 6.71 Å and all at 6.88 Å", "energy_meV_per_magnetic_atom": -0.5}, {"order": "spins opposed in all of the Cu–Cu pairs at 5.38 Å, half at 6.71 Å and all at 6.88 Å", "energy_meV_per_magnetic_atom": -0.5}, {"order": "the ground state's order (spins opposed in none of the Cu–Cu pairs at 5.38 Å, all at 6.71 Å and all at 6.88 Å)", "energy_meV_per_magnetic_atom": -0.5}, {"order": "parallel spins", "energy_meV_per_magnetic_atom": 0}]}, "ground_state": {"method": "r²SCAN+rVV10", "program": "dft", "energy_above_hull_meV_per_atom": 93}, "notes_on_the_results": {"notes": ["By their coarse meshes of k-points, the list's energies can be several meV off.", "The lowest orders that were compared lie within 1 meV per magnetic atom of each other, so in this method the crystal would order only below about 10 K, if at all, unless other pairs of spins couple more strongly.", "Its volume ends 6% smaller than in the measured structure from which it began. The calculation leaves out thermal and zero-point expansion.", "The magnetic order is undecided, since the lowest states are too close to rank with confidence. One of them has a net moment of 1.0 μB per formula unit, and the values are for another. Spins are parallel out to 5.38 Å, and opposed in all of the Cu–Cu pairs at 6.71 Å and in all at 6.88 Å. The spins form alternating (010) layers, 3.5 to 6.9 Å apart.", "This is the lowest state found from 13 collinear starts. The list's distances and energies, per Cu, are from rougher runs with fewer k-points, on the structure relaxed from parallel spins. With the full k-points, and relaxed only where that promised a gain, this state lies 0.5 meV per Cu below parallel spins. Relaxing this order promised next to no gain, so its structure is the one to which the parallel start relaxed. The order that is lowest in the list has no final run to set against this one, so the pattern of the opposed spins is in doubt. The gap depends on the order: in r²SCAN+rVV10 and on the same k-points, another state, with a net moment of 1.0 μB per formula unit, has a gap that is 0.10 eV narrower. The list leaves out further states, from −0.5 up."]}}